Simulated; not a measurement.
{"formula": "La3AuO6", "space_group": "P2/m", "property": "electronic permittivity and Born charges", "method": {"name": "HSE06 perturbation theory, with the ions held, on the structure from r²SCAN", "program": "dft", "known_error": "In our tests of HSE06 on 19 crystals without moments, the electronic permittivity was typically 2% from the measured one, and at worst 35% too low."}, "notes": ["The indices and the reflectance, at normal incidence, hold well below the gap and above the vibrations, and the polarisability is by Clausius and Mossotti's relation. A single permittivity is a mean over directions, and the single index and the reflectance follow from the mean electronic permittivity. The principal indices are listed lowest first, and the birefringence is their spread.", "Tensors have x along a and y in the plane of a and b, and a Born tensor is that of the atom at its site's listed position, with a row for each direction of the field. An element's sites are numbered in the structure's order.", "The structure's stability wasn't tested in HSE06.", "The values leave out spin–orbit coupling.", "The remaining notes are on the crystal's structure and ground state.", "In our tests on compounds of Rh, Ir, Pd, Pt or Au with oxygen or a halogen, the gap in r²SCAN was typically 30 to 50% narrower than HSE06's, which may itself be too wide."], "values": {"electronic_permittivity": 4.46, "refractive_index": 2.11, "principal_refractive_indices": [1.969, 2.146, 2.214], "birefringence": 0.245, "reflectance_below_the_gap": 0.128, "electronic_polarisability_Å3_per_formula_unit": 19.9, "electronic_permittivity_tensor": [[4.14, 0, -0.35], [0, 4.9, 0], [-0.35, 0, 4.34]], "born_charges_e": [{"site": "La1", "mean": 4.11, "tensor": [[4.46, 0, -0.43], [0, 3.59, 0], [-0.08, 0, 4.28]]}, {"site": "La2", "mean": 4.3, "tensor": [[3.95, 0, 0.09], [0, 4.85, 0], [0.05, 0, 4.09]]}, {"site": "Au", "mean": 1.83, "tensor": [[0.96, 0, -1.1], [0, 2.92, 0], [-1.22, 0, 1.6]]}, {"site": "O1", "mean": -2.75, "tensor": [[-2.42, 0, 0.18], [0, -2.83, 0], [-0.01, 0, -3.01]]}, {"site": "O2", "mean": -2.26, "tensor": [[-2.12, -0.37, 0.25], [-0.5, -2.64, 0.55], [0.3, 0.43, -2.01]]}]}, "structure": {"cell": {"a": 3.993, "b": 5.75, "c": 6.979, "beta": 104.16}, "sites": [["La", "1a", 0, 0, 0], ["La", "2n", 0.3859, 0.5, 0.726], ["Au", "1c", 0, 0, 0.5], ["O", "2j", 0.5, 0.2537, 0], ["O", "4o", 0.1378, 0.2494, 0.3336]], "relaxed_in": "r²SCAN", "starting_structure": "a guess, made by putting other elements into another crystal's structure, and relaxing or resizing it with learned potentials"}, "ground_state": {"method": "r²SCAN", "program": "dft", "energy_above_hull_meV_per_atom": 0, "magnetic_order": "none"}, "run_times": {"this_property": ["HSE06 single point (10 atoms, 36 k-points): 17 s on 16 vCPUs (Intel Xeon).", "HSE06 DFPT permittivity and Born charges with their ground state (10 atoms, 36 k-points, further k-points of its own for the field's response): 75 s on 16 vCPUs (Intel Xeon).", "Together these used 25 vCPU-minutes."]}}